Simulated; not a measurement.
{"formula": "Ni5CuGe2", "space_group": "Pbam", "property": "orbital make-up of the electronic states", "method": {"name": "r²SCAN, with Löwdin's projections of the states", "program": "our DFT code", "known_error": "In our tests on 61 crystals, our DFT code and VASP agreed within 0.05 eV on a centre and 1 point on a share nine times in ten, but another choice of orbitals often changes a share by 10 to 60% of itself, and typically moves a centre by 0.1 eV, or by 0.3 for an early metal's d and 0.7 for a metal's p."}, "notes": ["Our DFT code projects the states on free atoms' orbitals, made orthogonal by Löwdin's method, and our own script averages over energy, so counts and shares are approximate.", "A shell's centre is the mean energy of the middle 80% of its filled states, over all its element's atoms, and its marks are the means around their 10% and 90% points. Its count includes its share of the bonds, so a formally empty shell has one too.", "Energies are from the Fermi level, and states are counted down to −12 eV, or −17 for Ge 4s and Ge 4p. A shell may have gaps between its marks, so its centre is a mean and needn't be a level. Weight in a distant band can pull a mark far out, and the centre too.", "Densities of states are of both spins, and are converged to about 5%, except beside narrow peaks and in dips. Those at the Fermi level are averaged over about 0.1 eV, so beside a steep edge they take in its tail.", "The rest of the states lies in shells that aren't named, such as most elements' outer s, or in no orbital, as between the atoms. Most metals' empty p shells aren't projected on, so their neighbours' counts and shares take in part of that weight."], "structure": {"cell": {"a": 5.005, "b": 9.987, "c": 3.584}, "sites": [["Ni", "2a", 0, 0, 0], ["Ni", "4g", 0.0182, 0.2513, 0], ["Ni", "4h", 0.2384, 0.6216, 0.5], ["Cu", "2c", 0, 0.5, 0], ["Ge", "4h", 0.2302, 0.8691, 0.5]], "relaxed_in": "r²SCAN", "starting_structure": "a calculated one from the Alexandria database"}, "values": {"filled_shells": {"Ni 3d": {"electrons_per_atom": 8.9, "centre_eV": -2.17, "lower_mark_eV": -4.2, "upper_mark_eV": -0.9}, "Cu 3d": {"electrons_per_atom": 9.7, "centre_eV": -3.58, "lower_mark_eV": -4.9, "upper_mark_eV": -1.9}, "Ge 4s": {"electrons_per_atom": 1.5, "centre_eV": -10.01, "lower_mark_eV": -12.0, "upper_mark_eV": -3.6}, "Ge 4p": {"electrons_per_atom": 3.1, "centre_eV": -5.14, "lower_mark_eV": -7.6, "upper_mark_eV": -2.2}}, "states_at_the_fermi_level_per_eV_per_atom": 0.42, "mean_states_per_eV_per_atom_in_ranges_from_the_fermi_level": {"−1.5 to 0 eV": 1.36, "−0.3 to 0 eV": 0.29, "0 to 0.3 eV": 0.68, "0 to 1.5 eV": 0.45}, "shares_at_the_fermi_level_percent": {"Ni 3d": 70, "Ge 4p": 19, "Cu 3d": 4, "Ge 4s": 1, "the rest": 6}, "states_at_the_fermi_level_per_eV_per_atom_of_its_element": {"Ni 3d": 0.47, "Cu 3d": 0.14, "Ge 4s": 0.011, "Ge 4p": 0.32}}, "ground_state": {"method": "r²SCAN", "program": "our DFT code", "energy_above_hull_meV_per_atom": 19, "magnetic_order": "none"}, "notes_on_the_results": {"notes": ["Within 1.5 eV of the Fermi level the density of states, per eV and atom and averaged over about 0.1 eV, is highest (3.08) at the lower end of that range. Within 1.5 eV of the Fermi level it is lowest (0.26) at −0.25 eV."]}, "run_times": {"this_property": ["Our DFT code, r²SCAN single point with density of states (16 atoms, 280 k-points, 1,638-point k-mesh for the density of states): 41 s on 16 vCPUs (AMD EPYC)."]}}